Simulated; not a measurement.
{"formula": "CsBaFe3F12", "space_group": "C2/c", "property": "band gap", "method": {"name": "HSE06, without phonons or spin–orbit coupling", "program": "dft", "known_error": "In our tests on 44 magnetic insulators of 3d metals, HSE06 missed the measured gap, mostly an edge of absorption, by 0.7 eV on average, and was usually too wide."}, "notes": ["Whether the gap is direct is judged in the zone of the magnetic cell, which is twice as large as the crystal's primitive cell and folds its bands.", "Excitations within a partly filled d shell can absorb light far below this gap.", "The remaining notes are on the crystal's structure and ground state.", "A non-collinear magnetic order, of which none was calculated, may be lower.", "r²SCAN+U can choose the wrong magnetic order, or give one to a crystal that really has none."], "values": {"band_gap_eV": 4.73, "gap_type": "direct", "least_direct_gap_eV": 4.73, "sizes_of_the_largest_moments_within_atomic_spheres_μB": {"Fe": 4.07, "F": 0.12}}, "structure": {"cell": {"a": 17.507, "b": 10.051, "c": 14.968, "beta": 124.74}, "sites": [["Cs", "8f", 0.1161, 0.1027, 0.4668], ["Ba", "8f", 0.1291, 0.3684, 0.0009], ["Fe", "8f", 0.0923, 0.1829, 0.7241], ["Fe", "8f", 0.098, 0.4452, 0.2356], ["Fe", "8f", 0.2234, 0.1312, 0.2728], ["F", "4e", 0, 0.3878, 0.25], ["F", "4e", 0, 0.8745, 0.25], ["F", "8f", 0.001, 0.1634, 0.9257], ["F", "8f", 0.02, 0.4091, 0.0845], ["F", "8f", 0.0457, 0.3702, 0.6993], ["F", "8f", 0.1249, 0.0031, 0.2327], ["F", "8f", 0.1442, 0.2646, 0.2747], ["F", "8f", 0.1749, 0.1577, 0.126], ["F", "8f", 0.1729, 0.5016, 0.3803], ["F", "8f", 0.1773, 0.2023, 0.8777], ["F", "8f", 0.1803, 0.2361, 0.6909], ["F", "8f", 0.1956, 0.4832, 0.2122], ["F", "8f", 0.2221, 0.3981, 0.578]], "relaxed_in": "r²SCAN+U (U = 2.5 eV on Fe)", "starting_structure": "a measured one from the Crystallography Open Database"}, "ground_state": {"method": "r²SCAN+U", "program": "dft", "energy_above_hull_meV_per_atom": 2, "band_gap_eV": 3.42, "magnetic_order": "antiferromagnetic"}, "run_times": {"this_property": ["HSE06 single point with band energies (136 atoms, 2 k-points, bands at 2 k-points, spin-polarised): 4.2 min on 32 vCPUs (Intel Xeon)."]}}